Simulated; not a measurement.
{"title": "an adsorbed TiCl taking Cl from the terrace, and leaving as TiCl₂, on Ti(0001) with 1 Cl on the cell's terrace", "sort": "a metal adatom's uptake of a ligand, and its desorption", "process": "chemical etching, by neutral molecules or atoms in a vacuum, with no ions, light or solvent", "equation": "*TiCl + *Cl → TiCl₂(g)", "notation": "A star marks an atom or group that is bound to the metal, and (g) one molecule in the gas. The adatom is written with every ligand that touches it, whether or not that also touches the terrace.", "surface": "Ti(0001), with one Ti adatom as *TiCl, and 1 further Cl on the terrace in each cell (0.8 per nm²). A learned potential relaxed 240 arrangements, and DFT 3 of the lowest that have just those ligands on the adatom, a further Cl near it and a whole terrace. The lowest that kept those ligands and the terrace in DFT is used, and another form may be lower.", "series": [{"series": "A metal's adatom takes a ligand from the terrace and desorbs (the element that it takes: Cl; the atoms of that element that it already has: 1; its other ligands, which are O atoms: 0; the atoms of that element on the cell's terrace: 1)", "what_changes": "the metal and its face", "here": "Ti on Ti(0001)"}, {"series": "A metal's adatom takes a ligand from the terrace and desorbs (the metal and its face: Ti on Ti(0001); the atoms of that element that it already has: 1; its other ligands, which are O atoms: 0; the atoms of that element on the cell's terrace: 1)", "what_changes": "the element that it takes", "here": "Cl"}, {"series": "A metal's adatom takes a ligand from the terrace and desorbs (the metal and its face: Ti on Ti(0001); the element that it takes: Cl; its other ligands, which are O atoms: 0; the atoms of that element on the cell's terrace: 1)", "what_changes": "the atoms of that element that it already has", "here": 1}, {"series": "A metal's adatom takes a ligand from the terrace and desorbs (the metal and its face: Ti on Ti(0001); the element that it takes: Cl; the atoms of that element that it already has: 1; its other ligands, which are O atoms: 0)", "what_changes": "the atoms of that element on the cell's terrace", "here": 1}], "method": {"slab": "The slab was cut from the bulk crystal, with 4 atomic layers. The lowest 2 are held at the bulk's places. For this record DFT relaxed all but the 32 held atoms of the slab's 67 (Ti₆₅Cl₂), in a periodic cell of 11.71 by 11.71 Å at 120° (1.19 nm²) that is 22.5 Å high.", "dft": "Plane-wave PAW DFT, with a cutoff of 510 eV (around which the plane waves fade out), a 3×3 mesh of k-points centred on Γ, Gaussian smearing of 0.2 eV and a dipole correction. Each gas is one molecule in a box, at the same cutoff. Structures were converged on r²SCAN+rVV10's own forces, to 0.03 eV/Å unless a doubt says otherwise, by our optimiser, in which a learned potential only chooses the next point. Each energy is then a single point with a search for lower electronic states, magnetic ones included. That search keeps the metal's magnetic order.", "search": "Paths were searched with the potential PET-MAD (PET-MAD-S 1.6, learned from r²SCAN without spin), with D3(BJ) added. From 2 choices of reacting atoms it relaxed 95 poses with the bonds half made, tried to climb from 2 of them to saddles, and drove the bonds from 26 other starts, and found 3 paths, repeats included. The choices were of these sorts: with Cl pulled along the terrace; with Cl pulled off the terrace. 3 of the lowest paths were then tried in DFT. The record gives the lowest, preferring those without side reactions. Each saddle has a negative curvature in DFT, and was followed down on both sides. A lower path, or another reaction altogether, may exist. Beside those counts, a second search from 21 new starts, with another learned potential, offered DFT two further paths. The path that is given came from it. Lastly, a learned potential tried 149 hops, turns and uptakes, in search of a lower route, with any minima that the terrace's symmetry or an exchange of like atoms relates taken as one. That gave none.", "zero_point_terms": "They are harmonic, from the vibrations of 8 atoms at and around the reacting bonds, with all the others held.", "warnings": "The optimiser's points go through the program's interface for dynamics, which can warn of a trajectory's energy whenever the search jumps to an unrelated structure. A real change of electronic state at a given structure shows against its single point, and is then listed as a doubt."}, "known_errors": ["This sort of step hasn't been checked against measurements. In a related check of 14 measured bonds of H, O, Cl and I atoms to metals, r²SCAN+rVV10 overbound by a mean 12% (28% in the four with a halogen), where RPBE erred by 5%.", "In 25 such steps whose site and path were searched again, from other seeds and harder, the barrier moved by a mean 0.09 eV (16%). It fell by 0.1 to 0.2 eV in four, and rose by 0.1 to 0.5 eV in six. ", "Energies are electronic ones, extrapolated to no smearing, with no zero-point, thermal or entropy terms and no spin–orbit coupling. They hold for this slab and coverage, and the slab's size wasn't varied for this case.", "The adatom stands for one that a step edge, an ion or earlier etching has supplied, and the cost of making it isn't included. Real metals often etch through a thicker reacted layer, or as dimers and trimers, which weren't calculated."], "doubts": ["The leaving molecule has an open shell, for which semilocal DFT without spin–orbit coupling is less sure. That bears only on the energies to the gas."], "reacting_bonds": {"mechanism_searched": "The adatom binds one more Cl, which may also stay bound to the terrace. The path ends at the adsorbed TiCl₂, if that has a minimum, and the desorption is then given only as an energy.", "bonds_to_form": ["Ti65–Cl67"], "bonds_free_to_break_or_stay": ["Ti59–Cl67", "Ti60–Cl67", "Ti64–Cl67"]}, "outcome": "One saddle was found on the path. The step's largest rise is from the surface before the step to the products apart. The barrier's saddle is that of the approach across the terrace, with the new bond's atoms still 3.9 Å apart. At the path's end the new ligand is on 3 terrace atoms.", "values": [{"quantity": "barrier", "definition": "The energy of the saddle less that of the surface before the step.", "eV": {"r²SCAN+rVV10": 0.23, "rev-vdW-DF2": 0.14, "RPBE": 0.19}, "agreement": "The slab's 2 methods with dispersion span 0.09 eV, or 39% of r²SCAN+rVV10's value.", "zero_point_term_to_add_eV": {"r²SCAN+rVV10": -0.01}}, {"quantity": "reverse barrier", "definition": "The energy of the saddle less that of the path's end.", "eV": {"r²SCAN+rVV10": 0.1, "rev-vdW-DF2": 0.0, "RPBE": -0.01}, "agreement": "The slab's 2 methods with dispersion span 0.10 eV.", "zero_point_term_to_add_eV": {"r²SCAN+rVV10": -0.01}}, {"quantity": "largest rise", "definition": "Each method's own largest rise from one state to a later one, between the reactants and the products, among the states that it calculated. In r²SCAN+rVV10 it's from the surface before the step to the products apart.", "eV": {"r²SCAN+rVV10": 4.69, "rev-vdW-DF2": 4.91, "RPBE": 3.58}, "agreement": "The slab's 2 methods with dispersion span 0.22 eV, or 5% of r²SCAN+rVV10's value.", "zero_point_term_to_add_eV": {"r²SCAN+rVV10": -0.05}}, {"quantity": "reaction energy", "definition": "The energy of the products apart less that of the surface before the step. It's negative where the step releases energy. The surface after was relaxed from this path's end, and may not be in its lowest form.", "eV": {"r²SCAN+rVV10": 4.69, "rev-vdW-DF2": 4.91, "RPBE": 3.58}, "agreement": "The slab's 2 methods with dispersion agree on the sign, and span 0.22 eV, or 5% of r²SCAN+rVV10's value. RPBE, without dispersion, has the same sign as r²SCAN+rVV10.", "zero_point_term_to_add_eV": {"r²SCAN+rVV10": -0.05}}, {"quantity": "reaction energy before anything leaves", "definition": "The energy of the path's end less that of the surface before the step. The path's end may not be the adsorbed product's lowest form.", "eV": {"r²SCAN+rVV10": 0.13, "rev-vdW-DF2": 0.15, "RPBE": 0.2}, "zero_point_term_to_add_eV": {"r²SCAN+rVV10": 0.0}}, {"quantity": "desorption energy of what leaves", "definition": "The energy of the products apart less that of the path's end. It includes the surface's relaxation afterwards, and no barrier to it was searched for. The path's end may not be the adsorbed product's lowest form.", "eV": {"r²SCAN+rVV10": 4.56, "rev-vdW-DF2": 4.76, "RPBE": 3.38}, "agreement": "The slab's 2 methods with dispersion agree on the sign, and span 0.20 eV, or 4% of r²SCAN+rVV10's value. RPBE, without dispersion, has the same sign as r²SCAN+rVV10.", "zero_point_term_to_add_eV": {"r²SCAN+rVV10": -0.04}}, {"quantity": "reaction energy to the lowest adsorbed product found", "definition": "The energy of the lowest adsorbed product of a separate search, to which no path was calculated, less that of the surface before the step. In it the adatom is on 3 terrace atoms, and has Cl at 2.42 Å (on 2 terrace atoms) and Cl at 2.42 Å (on 2 terrace atoms).", "eV": {"r²SCAN+rVV10": 0.07, "rev-vdW-DF2": -0.04, "RPBE": -0.08}}, {"quantity": "desorption energy from the lowest adsorbed product found", "definition": "The energy of the products apart less that of this adsorbed product. No barrier to it was searched for.", "eV": {"r²SCAN+rVV10": 4.61, "rev-vdW-DF2": 4.95, "RPBE": 3.66}, "agreement": "The slab's 2 methods with dispersion agree on the sign, and span 0.34 eV, or 7% of r²SCAN+rVV10's value. RPBE, without dispersion, has the same sign as r²SCAN+rVV10."}], "rate_constants": {"about": "log₁₀ of rates in s⁻¹ over one saddle at one site, by harmonic transition-state theory. Each takes its method's energies, and r²SCAN+rVV10's quantum vibrations of the atoms that the zero-point terms cover, with those under 50 cm⁻¹ raised to that. The spread is that of the methods with dispersion. It isn't the whole error, since tunnelling, other paths, anharmonic motion and the other atoms' entropy are left out. None is given where a barrier is too low for the theory, or from a molecule that the method binds by under 3kT. They haven't been checked against measurements, and aren't rates of growth or etching.", "tables": [{"of": "From the surface before the step over the saddle. The products lie above this saddle, so the whole step can be far slower.", "rates": [{"celsius": 25, "log10_per_second": {"r²SCAN+rVV10": 8.9, "rev-vdW-DF2": 10.3, "RPBE": 9.5}, "spread_in_decades": 1.4}, {"celsius": 250, "log10_per_second": {"r²SCAN+rVV10": 10.5, "rev-vdW-DF2": 11.3, "RPBE": 10.9}, "spread_in_decades": 0.8}, {"celsius": 600, "log10_per_second": {"r²SCAN+rVV10": 11.4, "rev-vdW-DF2": 11.9, "RPBE": 11.6}, "spread_in_decades": 0.5}]}, {"of": "Backwards from the path's end over the saddle.", "rates": [{"celsius": 25, "log10_per_second": {"r²SCAN+rVV10": 10.9, "rev-vdW-DF2": null, "RPBE": null}}, {"celsius": 250, "log10_per_second": {"r²SCAN+rVV10": 11.7, "rev-vdW-DF2": null, "RPBE": null}}, {"celsius": 600, "log10_per_second": {"r²SCAN+rVV10": 12.0, "rev-vdW-DF2": null, "RPBE": null}}]}]}, "notes": ["rev-vdW-DF2's values are less sure, since the program warned of the surface before the step, the saddle, the path's end and the surface after the step (unconfirmed state).", "In rev-vdW-DF2 the atoms' moments differ much from r²SCAN+rVV10's in the surface before the step, the saddle, the path's end and the surface after the step.", "In RPBE the atoms' moments differ much from r²SCAN+rVV10's in the surface before the step, the saddle, the path's end and the surface after the step."], "states": {"about": "All of these are r²SCAN+rVV10's, unless a key names another method. An atom's number is its place in the cell, and a bonded neighbour is any atom within about 1.3 times the sum of the covalent radii, which at a saddle can be a mere contact. Energies count from the surface before the step, with any arriving gas far away. An imaginary wavenumber is from DFT's curvature along a direction that the optimiser's model gave, so its size is a lower limit. Bader's charges are left out where their basins were doubtful, and on a slab with covalent bonds between like atoms, where their signs can mislead. Löwdin's are on another scale, and are too positive by the electrons that their orbitals miss, as their mean shows. Atoms' moments are Hirshfeld's. Where a molecule has no bound empty level, its LUMO is a state of its box. A d band's centre is taken from 10 eV below the Fermi level to 5 eV above. The dipole is the whole cell's, and is positive where its positive end is on top.", "in_order": [{"state": "the surface before the step", "is": "a minimum", "energy_eV": 0.0, "lengths_Å": {"Ti65–Cl67": 4.5, "Ti59–Cl67": 2.52, "Ti60–Cl67": 2.51, "Ti64–Cl67": 2.49}, "bonded_neighbours_Å": {"Ti59": "Cl67 2.52, 9 Ti at 2.80 to 3.07", "Ti60": "Cl67 2.51, 9 Ti at 2.79 to 3.02", "Ti64": "Cl67 2.49, 9 Ti at 2.79 to 3.07", "Ti65": "Ti54 2.32, Ti50 3.05, Ti55 3.11, Ti49 3.35, Cl66 2.70", "Cl67": "Ti64 2.49, Ti60 2.51, Ti59 2.52"}, "loewdin_charges_e": {"Ti59": 0.3, "Ti60": 0.28, "Ti64": 0.3, "Ti65": 0.31, "Cl67": -0.33, "mean of all atoms": 0.17}, "moments_muB": {"cell": 7.5, "Ti59": -0.96, "Ti60": -1.14, "Ti64": -1.17, "Ti65": 1.54, "Cl67": -0.14}, "work_function_eV": 3.69, "d_band_centres_from_the_fermi_level_eV": {"Ti59": 0.99, "Ti60": 0.93, "Ti64": 0.94, "Ti65": 1.23}, "cell's_moment_by_method_muB": {"r²SCAN+rVV10": 7.5, "rev-vdW-DF2": 13.0, "RPBE": 7.2}, "dipole_e_Å": 0.26}, {"state": "the path's start", "is": "a minimum", "energy_eV": 0.0, "lengths_Å": {"Ti65–Cl67": 4.5, "Ti59–Cl67": 2.52, "Ti60–Cl67": 2.51, "Ti64–Cl67": 2.49}}, {"state": "the saddle", "is": "a saddle", "energy_eV": 0.23, "lengths_Å": {"Ti65–Cl67": 3.9, "Ti59–Cl67": 2.46, "Ti60–Cl67": 2.45, "Ti64–Cl67": 3.15}, "angles_deg": {"Ti59–Cl67–Ti65": 63, "Ti60–Cl67–Ti65": 117, "Ti64–Cl67–Ti65": 125}, "imaginary_wavenumber_per_cm": 70, "bonded_neighbours_Å": {"Ti59": "Cl67 2.46, 9 Ti at 2.76 to 3.16", "Ti60": "Cl67 2.45, 9 Ti at 2.74 to 3.16", "Ti64": "9 Ti at 2.80 to 3.03", "Ti65": "Ti54 2.32, Ti50 3.05, Ti55 3.15, Ti49 3.26, Cl66 2.76", "Cl67": "Ti60 2.45, Ti59 2.46, Ti55 2.89"}, "loewdin_charges_e": {"Ti59": 0.27, "Ti60": 0.24, "Ti64": 0.27, "Ti65": 0.32, "Cl67": -0.35, "mean of all atoms": 0.17}, "moments_muB": {"cell": 7.79, "Ti59": -0.89, "Ti60": -0.99, "Ti64": -1.34, "Ti65": 1.57, "Cl67": -0.09}, "work_function_eV": 3.68, "dipole_e_Å": 0.27, "other_bonds_since_the_reactants": "Ti55–Cl67 formed"}, {"state": "intermediate 1", "is": "a minimum", "energy_eV": 0.16, "lengths_Å": {"Ti65–Cl67": 3.38, "Ti59–Cl67": 2.51, "Ti60–Cl67": 2.52, "Ti64–Cl67": 3.83}, "other_bonds_since_the_reactants": "Ti55–Cl67 formed"}, {"state": "the path's end", "is": "a minimum", "energy_eV": 0.13, "lengths_Å": {"Ti65–Cl67": 2.67, "Ti59–Cl67": 2.51, "Ti60–Cl67": 2.68, "Ti64–Cl67": 3.99}, "bonded_neighbours_Å": {"Ti59": "Cl67 2.51, 10 Ti at 2.77 to 3.12", "Ti60": "Cl67 2.68, 9 Ti at 2.81 to 3.00", "Ti64": "9 Ti at 2.74 to 3.03", "Ti65": "Ti54 2.33, Ti55 2.90, Ti59 3.12, Ti50 3.20, Cl67 2.67, Cl66 2.83", "Cl67": "Ti59 2.51, Ti55 2.58, Ti65 2.67, Ti60 2.68"}, "loewdin_charges_e": {"Ti59": 0.27, "Ti60": 0.28, "Ti64": 0.21, "Ti65": 0.39, "Cl67": -0.34, "mean of all atoms": 0.17}, "moments_muB": {"cell": 7.11, "Ti59": -0.77, "Ti60": -1.25, "Ti64": -1.5, "Ti65": 1.5, "Cl67": -0.07}, "work_function_eV": 3.73, "dipole_e_Å": 0.23, "other_bonds_since_the_reactants": "Ti55–Cl67 formed"}, {"state": "the surface after the step", "is": "a minimum", "bonded_neighbours_Å": {"Ti59": "9 Ti at 2.77 to 2.93", "Ti60": "9 Ti at 2.77 to 2.93", "Ti64": "9 Ti at 2.77 to 2.93"}, "loewdin_charges_e": {"Ti59": 0.2, "Ti60": 0.2, "Ti64": 0.2, "mean of all atoms": 0.18}, "moments_muB": {"cell": 0.58, "Ti59": -1.5, "Ti60": -1.5, "Ti64": -1.5}, "work_function_eV": 4.06, "cell's_moment_by_method_muB": {"r²SCAN+rVV10": 0.6, "rev-vdW-DF2": 13.9, "RPBE": 1.9}, "dipole_e_Å": 0.01}, {"state": "the leaving gas", "is": "a molecule of TiCl₂", "lengths_Å": {"Ti65–Cl67": 2.23}, "bonded_neighbours_Å": {"Ti65": "Cl67 2.23, Cl66 2.23", "Cl67": "Ti65 2.23"}, "bader_charges_e": {"Ti65": 1.35, "Cl67": -0.68}, "loewdin_charges_e": {"Ti65": 0.95, "Cl67": -0.42, "mean of all atoms": 0.03}, "moments_muB": {"molecule": 2.0, "Ti65": 1.99}, "homo_lumo_gap_eV": {"r²SCAN+rVV10": 1.42}}]}, "structures": {"about": "Positions in Å of the reacting groups and the atoms that hold them, with the vacuum along +z. The minima and saddles are r²SCAN+rVV10's. The slab is periodic in its plane, so two bonded atoms may be printed a cell apart.", "the path's start": "Ti49 1.50 0.92 12.99; Ti50 0.07 3.33 13.01; Ti51 -1.44 5.91 13.09; Ti54 2.92 3.38 12.56; Ti55 1.51 5.83 13.01; Ti59 4.35 5.83 13.08; Ti60 2.90 8.44 12.99; Ti64 5.90 8.48 13.08; Ti65 2.50 3.53 14.84; Cl66 0.20 4.93 14.97; Cl67 4.38 7.62 14.85", "the saddle": "Ti49 1.48 0.91 12.99; Ti50 0.09 3.35 13.03; Ti51 -1.38 5.91 13.10; Ti54 2.94 3.36 12.54; Ti55 1.61 5.86 13.12; Ti59 4.41 5.76 13.00; Ti60 2.83 8.49 12.92; Ti64 5.82 8.44 13.08; Ti65 2.55 3.38 14.82; Cl66 0.26 4.91 15.02; Cl67 3.54 7.15 14.83", "the path's end": "Ti49 1.50 0.91 13.03; Ti50 0.10 3.33 13.04; Ti51 -1.45 5.91 13.08; Ti54 2.93 3.41 12.56; Ti55 1.49 5.85 13.04; Ti59 4.39 5.82 13.02; Ti60 2.92 8.38 13.04; Ti64 5.89 8.45 12.97; Ti65 2.69 3.91 14.83; Cl66 0.06 4.93 14.95; Cl67 3.02 6.56 14.99"}, "notes_on_the_results": {"doubts": ["This slab's lowest state is magnetic in r²SCAN+rVV10, and more weakly so in RPBE, which wasn't checked against a measurement."]}, "run_times": ["search for an adatom's site with the learned potential PET-MAD and D3(BJ), 2 runs (67 atoms): 300 to 310 s each on 16 vCPUs (AMD EPYC, Intel Xeon).", "r²SCAN+rVV10 relaxation, with the learned potential PET-MAD choosing the steps, 8 runs (64 to 67 atoms): 237 to 1,232 s each on 32 vCPUs (AMD EPYC, Intel Xeon).", "r²SCAN+rVV10 single point, with a search for lower electronic states, 12 runs (64 to 67 atoms): 243 to 649 s each on 32 vCPUs (AMD EPYC, AMD EPYC 9755, Intel Xeon).", "r²SCAN+rVV10 relaxations of a molecule in the DFT code, from several shapes and spins (3 atoms): 823 s on 8 vCPUs (AMD EPYC).", "search for the step's paths with the learned potential PET-MAD and D3(BJ) (67 atoms): 820 s on 16 vCPUs (AMD EPYC).", "starts for a second search with the learned potential PET-MAD and D3(BJ) (67 atoms): 141 s on 8 vCPUs (Intel Xeon).", "searches for saddles and their ends with a learned potential, and not DFT, 6 runs (67 atoms): 32 to 52 s each on one shared H100.", "single points on a second search's paths with the learned potential PET-MAD and D3(BJ) (67 atoms): 36 s on 4 vCPUs (Intel Xeon).", "r²SCAN+rVV10 search for saddles and their ends in the DFT code, with the learned potential PET-MAD choosing the steps (67 atoms): 5,735 s on 32 vCPUs (Intel Xeon).", "r²SCAN+rVV10 relaxation of a molecule in the DFT code, with the learned potential PET-MAD choosing the steps, 2 runs (3 atoms): 196 to 232 s each on 8 vCPUs (Intel Xeon).", "r²SCAN+rVV10 single point of a molecule in the DFT code, with a search for lower electronic states, 2 runs (3 atoms): 42 to 179 s each on 8 vCPUs (Intel Xeon).", "rev-vdW-DF2 single point of a molecule in the DFT code, with a search for lower electronic states (3 atoms): 54 s on 8 vCPUs (Intel Xeon).", "RPBE single point of a molecule in the DFT code, with a search for lower electronic states (3 atoms): 47 s on 8 vCPUs (Intel Xeon).", "rev-vdW-DF2 single point, with a search for lower electronic states, 2 runs (67 atoms): 1,165 to 2,269 s each on 32 vCPUs (AMD EPYC 9755, Intel Xeon).", "RPBE single point, with a search for lower electronic states, 2 runs (67 atoms): 466 to 505 s each on 32 vCPUs (Intel Xeon).", "rev-vdW-DF2 single points on 3 structures in the DFT code, with a search for lower electronic states (67 atoms): 2,982 s on 32 vCPUs (AMD EPYC 9755).", "RPBE single points on 3 structures in the DFT code, with a search for lower electronic states (67 atoms): 489 s on 32 vCPUs (AMD EPYC).", "r²SCAN+rVV10 force constants by finite differences in the DFT code, 4 runs (64 to 67 atoms): 1,072 to 3,079 s each on 32 vCPUs (AMD EPYC 9755, Intel Xeon).", "r²SCAN+rVV10 force constants by finite differences in the DFT code (3 atoms): 160 s on 8 vCPUs (Intel Xeon).", "relaxations with a learned potential, and not DFT (67 atoms): 1 s on one shared H100."]}